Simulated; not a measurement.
{"formula": "CePtSi", "space_group": "I4_1md", "property": "phonon-limited electrical resistivity", "method": {"name": "An attempt at harmonic phonons and their coupling to the electrons by linear response in r²SCAN, without spin–orbit coupling, and then at the Boltzmann equation, whose result our own script scales to the converged plasma energy", "program": "dft", "known_error": "In our tests it gave 0.35 to 1.6 times the measured resistivities of 37 compounds, and typically 0.85 times, but no crystal in those tests has f electrons among its bands."}, "notes": ["The remaining notes are on the crystal's structure and ground state.", "r²SCAN leaves the 4f electron of trivalent Ce at the Fermi level, which can make an insulator a metal. A partly filled 4f shell has several states in r²SCAN, and a calculation can end in one that is up to 0.1 eV per atom above the lowest.", "r²SCAN can give a metal moments that are too large, or that the real one lacks, and can choose the wrong order."], "caution": "Some of these results are doubtful; see the notes after them.", "values": {"resistivity_300K_microohm_cm": null}, "structure": {"cell": {"a": 4.195, "c": 14.569}, "sites": [["Ce", "4a", 0, 0, 0], ["Pt", "4a", 0, 0, 0.4127], ["Si", "4a", 0, 0, 0.5799]], "relaxed_in": "r²SCAN", "starting_structure": "a calculated one from the Materials Project"}, "ground_state": {"method": "r²SCAN", "program": "dft", "energy_above_hull_meV_per_atom": 0, "magnetic_order": "antiferromagnetic", "kind_of_order_is_decided_in_this_method": false}, "notes_on_the_results": {"notes": ["No value is given. The ground state has moments, which a run in PBEsol didn't keep, and this calculation is of the crystal without them.", "The run's numbers follow all the same. They may be far off.", "The DFT code relaxed the crystal again in r²SCAN, where its volume is 2.9% smaller and its cell's proportions change by 2%. Linear response gave its harmonic phonons and their coupling to the electrons, on a mesh that stands for a supercell 11 Å wide. The electrons' smearing of 0.4 eV, with which the phonons were calculated, can hide a weak charge-density wave. For the sums over the Fermi surface, the phonons and their coupling were interpolated onto a much denser mesh.", "By the Boltzmann equation, phonons give a perfect crystal 133 μΩ cm at 300 K, as the inverse of its mean conductivity. It is 104 in the plane of a and b, and 297 along c.", "Carriers, in r²SCAN: a plasma energy of 2.04 eV, 1.51 states per eV per atom at the Fermi level, and a root mean square speed of 0.15 × 10⁶ m/s. The plasma energy is a root mean square over directions. It is 2.30 in the plane of a and b, and 1.39 along c.", "Scattering: λ = 0.42, and λ_tr = 0.48 with each collision counted by how much it turns the current. Half of λ_tr comes from phonons under 10.8 meV. The lifetime, by Drude's formula, is 8.81 fs.", "In μΩ cm, the resistivity is 1207 λ_tr over the square of the plasma energy in eV, times 0.97 for how fully 300 K excites the phonons, and times 0.99 for the rest: the current favours the states that scatter least, and the bands change within kT of the Fermi level. With only the temperature and the phonons' excitation changed, as in Ziman's formula, it rises by 0.351% per K at 300 K, and falls to 25.9 μΩ cm at 77 K, where that formula errs high. Half of the resistivity at 77 K comes from phonons under 10.1 meV.", "The mean free path, weighted by the current, is 1.57 nm. That is so short that a real crystal's resistivity would begin to saturate, below this value. A square wire 8 nm wide along a, the best of three directions at right angles, would have 115 μΩ cm, if its walls scatter every electron diffusely. Wires in other directions may differ: in our two tests on cubic metals, they gave up to 7% more in NiAl, and about twice as much in ReO₃.", "By Drude's formula, the resistivity is scaled from the plasma energy on the Fermi surface's mesh to the converged one. The mean free path isn't scaled, and its change with the mesh isn't given. With an eighth of the points on the mesh for the Fermi surface, the resistivity comes out 2% lower, and changes by up to 2% along single directions, and the wire's differs by 2%. The full mesh's density of states is within 3% of the converged one. The phonons' own mesh wasn't refined. The phonons were calculated directly at none of the wavevectors that would double the primitive cell, so an instability there could be missed.", "r²SCAN treats the f electrons of Ce as ordinary band electrons, which is wrong where they are nearly localised. Their repulsion, which is left out, makes them heavier and scatters the carriers, so the real resistivity may be several times higher. Spin–orbit coupling is left out, which may matter with Ce and Pt.", "The remaining notes are on the crystal's structure and ground state.", "The magnetic order is undecided, since the lowest states are too close to rank with confidence."]}, "run_times": {"this_property": ["r²SCAN single point, 2 runs (6 atoms): 7 s (64 k-points) and 19 s (800 k-points) on 4 vCPUs (Intel Xeon).", "r²SCAN relaxation (6 atoms, 400 k-points, 6 steps): 23 s on 4 vCPUs (Intel Xeon).", "r²SCAN DFPT electron–phonon coupling with its ground state, Boltzmann resistivity and Eliashberg equations (6 atoms, 243 k-points, 9-point q-mesh, 4,608-point fine k- and q-mesh): 59 min on 16 vCPUs (Intel Xeon).", "Together these used 16 vCPU-hours."]}}